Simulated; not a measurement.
{"formula": "Cd4TeS3", "space_group": "R3m", "property": "dielectric response", "method": {"name": "r²SCAN perturbation theory for the field, and r²SCAN+rVV10 finite displacements for the vibrations, at 0 K", "program": "dft", "known_error": "In our tests against measurements, in r²SCAN, electronic permittivities were typically 5% off (81 crystals)."}, "notes": ["The remaining notes are on the crystal's structure and ground state.", "With spin–orbit coupling a gap in r²SCAN+rVV10 is usually too narrow, so it needn't be nearer the real one than the gap without."], "caution": "Some of these results are doubtful; see the notes after them.", "values": {"static_permittivity": null, "electronic_permittivity": null, "ionic_permittivity": null, "refractive_index": null, "principal_refractive_indices": null, "birefringence": null, "reflectance_below_the_gap": null, "electronic_polarisability_Å3_per_formula_unit": null, "static_permittivity_tensor": null, "electronic_permittivity_tensor": null, "born_charges_e": null, "infrared_active_frequencies_cm-1": null, "permittivity_that_each_adds": null, "other_optical_frequencies_cm-1": null, "highest_polar_longitudinal_frequency_cm-1": null}, "structure": {"cell": {"a": 4.249, "c": 41.767}, "sites": [["Cd", "3a", 0, 0, 0], ["Cd", "3a", 0, 0, 0.2364], ["Cd", "3a", 0, 0, 0.4906], ["Cd", "3a", 0, 0, 0.745], ["Te", "3a", 0, 0, 0.3038], ["S", "3a", 0, 0, 0.0603], ["S", "3a", 0, 0, 0.5514], ["S", "3a", 0, 0, 0.8058]], "relaxed_in": "r²SCAN+rVV10", "starting_structure": "a calculated one from the Alexandria database"}, "ground_state": {"method": "r²SCAN+rVV10", "program": "dft", "energy_above_hull_meV_per_atom": 39, "magnetic_order": "none"}, "notes_on_the_results": {"notes": ["The numbers that follow are only as calculated, and are too unsure to count as results. In r²SCAN+rVV10 the least direct gap is only 0.21 eV, under our limit of 0.3 eV, below which the response to a field may not be converged.", "Electronic permittivity ε∞, with the ions held: 6.69 in the plane of a and b and 6.14 along c, with a mean of 6.50. Well below the gap and above the vibrations, the mean gives a refractive index of 2.550, and the birefringence is 0.108, with the lower index for a field along c. The least direct gap is only 0.21 eV in r²SCAN, whose gaps are usually too narrow, so the electronic permittivity and the figures that follow from it may be too large. In our tests r²SCAN's ε∞ was 7% above measurement in GaAs, but 29% in Cu₂O, whose band edge has d states.", "Born charges in e, as means over directions, with their range over an element's sites: Cd +2.07 to +2.31, Te −1.85, S −2.34 to −2.31.", "Static permittivity, with the ions free and the cell held: 10.3 in the plane of a and b and 9.64 along c, with a mean of 10.1. Of the 3.60 that the ions add to the mean permittivity, 1.86 comes from the vibration at 221 cm⁻¹ (kinetic energy 79% S and 21% Cd), 0.74 from that at 245 cm⁻¹ (80% S and 18% Cd) and 0.51 from that at 155 cm⁻¹ (51% Cd and 49% Te). The polar vibrations' mean frequency, weighted by what each adds and taken over inverse squares, is 201 cm⁻¹. That leaves out those under 130 cm⁻¹, which together add only 0.09.", "Optical vibrations at Γ, without the longitudinal shift, in cm⁻¹: 23* (×2), 32* (×2), 38* (×2), 87*, 96*, 130*, 155* (×2), 165*, 221* (×2), 230* (×2), 237* (×2), 245*, 292*, 295*. Those marked * are infrared-active. The lowest optical vibration's kinetic energy is 64% Cd and 28% Te, and the highest one's 90% S. With the field that a long polar wave brings, the highest frequency in any direction is 295 cm⁻¹.", "Spin–orbit coupling closes the gap in r²SCAN+rVV10, so these values, which leave it out, may be far off.", "The remaining notes are on the crystal's structure and ground state.", "In r²SCAN+rVV10, a gap as narrow as this crystal's is often half the real one, or less."]}, "run_times": {"this_property": ["r²SCAN+rVV10 finite-difference Γ-point phonons with their ground state (8 atoms, 196 k-points): 1.8 min on 16 vCPUs (AMD EPYC).", "r²SCAN DFPT permittivity and Born charges with their ground state (8 atoms, 196 k-points, 392-point k-mesh for the density and further k-points of its own for the field's response): 97 s on 4 vCPUs (AMD EPYC 9R45).", "Together these used 35 vCPU-minutes."]}}